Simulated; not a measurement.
{"formula": "La4Ce3TbN8", "space_group": "R-3m", "property": "relaxed structure and formation energy", "method": {"name": "r²SCAN", "program": "our DFT code", "known_error": "On compounds of trivalent lanthanides with 4f in the core in our tests, it missed measured volumes by 1.5% and five formation enthalpies by 0.1 eV per atom on average. Its competing phases and elements may have used any of our builds. Put on one zero, their energies agreed within 0.13 meV per atom in nine of ten, but about one magnetic run in fifty ended in another state."}, "notes": ["A learned potential took the relaxation's first steps, and DFT finished it. No distortion of lower symmetry was looked for, except any that an order of spins or orbitals brings, so the crystal may be unstable against one.", "The hull is built from a list of measured and predicted phases of these elements, in the same method. Most of those were relaxed by a learned potential and then loosely by DFT, which in a few left the potential's cell as it was.", "The states at the Fermi level are averaged over about 0.1 eV.", "A label such as La1 counts that element's sites, in the structure's order.", "Our list of phases has no other structure of this formula, so none was compared.", "Tb is calculated as trivalent, with its 4f electrons held in the core, so their moment and levels are left out. Its PAW file is pslibrary's, regenerated with an added f projector that was set by agreement with VASP.", "Holding 4f in the core leaves false steps in formation energy from one lanthanide to the next. The energy above the hull mostly cancels these steps. r²SCAN leaves the 4f electron of trivalent Ce at the Fermi level, which can make an insulator a metal. A partly filled 4f shell has several states in r²SCAN, and a calculation can end in one that is up to 0.1 eV per atom above the lowest. A frozen 4f shell overstates the lanthanides' contraction.", "r²SCAN can give a metal moments that are too large, or that the real one lacks, and can choose the wrong order.", "The moment on Ce is the spin alone, without the orbital moment, which opposes the spin and is usually larger."], "caution": "Some of these results are doubtful; see the notes after them.", "structure": {"cell": {"a": 7.276, "c": 17.946}, "sites": [["La", "3a", 0, 0, 0], ["La", "9e", 0.5, 0, 0], ["Ce", "9d", 0.5, 0, 0.5], ["Tb", "3b", 0, 0, 0.5], ["N", "6c", 0, 0, 0.2438], ["N", "18h", 0.1667, 0.8333, 0.0894]], "relaxed_in": "r²SCAN", "before_relaxation": {"source": "a calculated one from the Alexandria database", "space_group": "R-3m", "cell": {"a": 7.257, "c": 17.933}, "sites": [["La", "3a", 0, 0, 0], ["La", "9e", 0.5, 0, 0], ["Ce", "9d", 0.5, 0, 0.5], ["Tb", "3b", 0, 0, 0.5], ["N", "6c", 0, 0, 0.242], ["N", "18h", 0.1654, 0.8346, 0.0907]]}}, "values": {"formation_energy_eV_per_atom": -1.638, "energy_above_hull_meV_per_atom": 10, "band_gap_eV": 0.0, "states_at_fermi_level_per_eV_per_atom": 0.53, "unenhanced_sommerfeld_coefficient_mJ_per_K2_per_mol_of_atoms": 1.25, "density_g_per_cm3": 7.55, "volume_Å3_per_atom": 17.14, "magnetic_order_without_the_4f_moments_of_Tb": "ferromagnetic", "kind_of_order_is_decided_in_this_method": false, "net_moment_without_the_4f_moments_of_Tb_μB_per_formula_unit": 1.62, "dimensions_of_bonding": 3, "is_polar": false, "nearest_neighbours_Å": {"Ce–N": 2.52, "Tb–N": 2.52, "La–N": 2.64}, "neighbours": {"La1": "6 N at 2.64 Å, 6 La at 3.64 Å and 6 Ce at 3.65 Å [LaN₆ octahedron]", "La2": "6 N at 2.64 Å, 6 La at 3.64 Å, 4 Ce at 3.65 Å and 2 Tb at 3.65 Å [LaN₆ octahedron, angles 87 to 93°]", "Ce": "6 N at 2.52 Å, 4 Ce at 3.64 Å, 2 Tb at 3.64 Å and 6 La at 3.65 Å [CeN₆ octahedron]", "Tb": "6 N at 2.52 Å, 6 Ce at 3.64 Å and 6 La at 3.65 Å [TbN₆ octahedron]", "N1": "3 Ce at 2.52 Å and 3 La at 2.64 Å", "N2": "1 Tb at 2.52 Å, 2 Ce at 2.52 Å and 3 La at 2.64 Å"}, "lowest_mixture_of_other_formulas": [{"formula": "LaCeN2", "space_group": "R-3m", "share_of_atoms": 0.75, "formation_energy_eV_per_atom": -1.619, "structure_is_from": "the Materials Project"}, {"formula": "LaN", "space_group": "I4mm", "share_of_atoms": 0.125, "formation_energy_eV_per_atom": -1.531, "structure_is_from": "our own calculations"}, {"formula": "TbN", "space_group": "Fm-3m", "share_of_atoms": 0.125, "formation_energy_eV_per_atom": -1.939, "structure_is_from": "the Materials Project"}], "energy_above_that_mixture_meV_per_atom": 10}, "notes_on_the_results": {"notes": ["Another state ties with parallel spins, which are shown by convention.", "Through its 6 N, La1 shares edges with 6 La and 6 Ce, and corners with 6 Tb. Through its 6 N, La2 shares edges with 6 La, 4 Ce and 2 Tb, and corners with 6 Ce. Through its 6 N, Ce shares edges with 6 La, 4 Ce and 2 Tb, and corners with 6 La. Through its 6 N, Tb shares edges with 6 La and 6 Ce, and corners with 6 La.", "The formation energy is relative to double hcp La, fcc Ce, hcp Tb (taken without spin, though weak 5d moments would lower that metal by about 20 meV per atom in r²SCAN with 4f frozen) and N₂ molecules.", "The LaN in the mixture lies 12 meV per atom below a measured form, which is in space group Fm-3m (COD 1537959).", "The magnetic order is undecided, since the lowest states are too close to rank with confidence."]}, "run_times": {"relaxation_and_ground_state": ["The learned potential PET-OMat, first guess at the structure, which DFT may not use (16 atoms): 14 s on 4 vCPUs (AMD EPYC).", "Our DFT code, r²SCAN single point, 4 runs (16 atoms): from 7 s (5×5×5 k-mesh, light settings) to 12 s (128 k-points, spin-polarised, light settings) on 4 vCPUs (AMD EPYC), summing to 41 s.", "Our DFT code, r²SCAN single point, 11 runs (spin-polarised): from 7 s (16 atoms, 256 k-points, light settings) to 66 s (16 atoms, 9×9×9 k-mesh) on 16 vCPUs, summing to 5.4 min.", "Our DFT code, r²SCAN relaxation (16 atoms, 196 k-points, spin-polarised, 6 steps): 1.8 min on 16 vCPUs (Intel Xeon).", "Our DFT code, r²SCAN single point with band energies (16 atoms, 1,024 k-points, bands at 101 k-points, spin-polarised): 27 s on 16 vCPUs (AMD EPYC).", "Together these used 2.1 vCPU-hours."]}}